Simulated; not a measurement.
{"formula": "Y2Au3Al4Ge", "space_group": "P-4m2", "property": "electric field gradients and quadrupole couplings", "method": {"name": "r²SCAN", "program": "dft", "known_error": "These runs use's own PAW data, which differ from the ground state's."}, "notes": ["The gradients are for atoms at rest. Vzz is the tensor's principal value of largest size. A coupling is the size of eQVzz/h, for the isotope's tabulated quadrupole moment Q (Stone, IAEA, INDC(NDS)-0833, 2021). A site's number counts its element's sites in the structure's order.", "Spin–orbit coupling is left out, which can move the gradients at and beside Au. In our tests it moved some heavy elements' by next to nothing, and Bi's in Bi₂Se₃ by over half."], "caution": "Some of these results are doubtful; see the notes after them.", "values": {"sites": {"Y": {"Vzz_1e21_V_per_m2": 4.38, "asymmetry": 0.55}, "Au1": {"Vzz_1e21_V_per_m2": -25.6, "asymmetry": 0.0, "Vzz_axis": "along c", "isotope": "197Au", "quadrupole_coupling_size_MHz": 339, "highest_NQR_line_MHz": 170}, "Au2": {"Vzz_1e21_V_per_m2": 4.49, "asymmetry": 0.35, "Vzz_axis": "along c (towards a neighbouring Al)", "isotope": "197Au", "quadrupole_coupling_size_MHz": 59.4, "highest_NQR_line_MHz": 30.3}, "Al1": {"Vzz_1e21_V_per_m2": -0.5, "asymmetry": 0.0, "isotope": "27Al", "quadrupole_coupling_size_MHz": 1.76, "highest_NQR_line_MHz": 0.527}, "Al2": {"Vzz_1e21_V_per_m2": -0.57, "asymmetry": 0.0, "isotope": "27Al", "quadrupole_coupling_size_MHz": 2.02, "highest_NQR_line_MHz": 0.606}, "Al3": {"Vzz_1e21_V_per_m2": 1.68, "asymmetry": 0.32, "isotope": "27Al", "quadrupole_coupling_size_MHz": 5.95, "highest_NQR_line_MHz": 1.75}, "Ge": {"Vzz_1e21_V_per_m2": -11.0, "asymmetry": 0.0, "isotope": "73Ge", "quadrupole_coupling_size_MHz": 52.3, "highest_NQR_line_MHz": 8.71}}}, "structure": {"cell": {"a": 4.282, "c": 10.569}, "sites": [["Y", "2g", 0, 0.5, 0.2492], ["Au", "1a", 0, 0, 0], ["Au", "2g", 0, 0.5, 0.6342], ["Al", "1c", 0.5, 0.5, 0.5], ["Al", "1d", 0, 0, 0.5], ["Al", "2g", 0, 0.5, 0.8636], ["Ge", "1b", 0.5, 0.5, 0]], "relaxed_in": "r²SCAN", "starting_structure": "a calculated one from the Alexandria database"}, "ground_state": {"method": "r²SCAN", "program": "dft", "energy_above_hull_meV_per_atom": 34, "magnetic_order": "none"}, "notes_on_the_results": {"notes": ["By Löwdin's projections in the DFT code, Au1's d orbitals hold 9.57 electrons, and dxy + dx²−y² − (dxz + dyz)/2 − dz² is +0.01, with z along the axis of Vzz; Au2's d orbitals hold 9.53 electrons, and dxy + dx²−y² − (dxz + dyz)/2 − dz² is +0.02, with z along the axis of Vzz. These counts move charge from anions to cations, so they compare only between sites with like neighbours, and to about 0.03 electron. A positive imbalance makes Vzz more positive, but uneven p orbitals, which aren't counted, often outweigh it.", "The gradient at Au1 and Au2 is less sure than the known error says. Those of linear gold(I) were 11 to 38% too small, and those of square-planar gold(III) up to 1.9 mm/s off, most of all where the measured one is near zero.", "At Y, Al1, Al2, Al3 and Ge, a coarser mesh of k-points may change the gradient by up to a quarter, or by 0.04 × 10²¹ V/m² where it is small."]}, "run_times": {"this_property": ["r²SCAN single point with electric field gradients (10 atoms, 2,000 k-points): 57 s on 4 vCPUs (Intel Xeon).", "r²SCAN single point with electric field gradients on a coarser k-mesh as a check (10 atoms, 968 k-points): 69 s on 4 vCPUs (Intel Xeon).", "r²SCAN single point (10 atoms, 432 k-points): 29 s on 4 vCPUs (AMD EPYC).", "Together these used 10 vCPU-minutes."]}}